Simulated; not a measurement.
{"formula": "Ba3Pd2In", "space_group": "P2_1/c", "property": "plasma frequency and Fermi velocity", "method": {"name": "r²SCAN", "program": "The DFT code and BoltzTraP2 26.3.1", "known_error": "In our tests on 28 metals, its plasma frequencies missed the measured ones by 13% in the median and were mostly too high, most of all in the magnets Fe and FeSn, at 1.7 and 2.6 times the measured."}, "notes": ["BoltzTraP2 interpolated the bands from 4001 irreducible k-points. The sums over the Fermi surface are at 300 K, without spin–orbit coupling. The plasma frequency is Drude's, unscreened. All electrons are taken to have one mean free path λ, which isn't calculated. Correlations that make electrons heavier are left out."], "caution": "The crystal's structure or ground state is in some doubt; see the notes after the results.", "structure": {"cell": {"a": 10.1, "b": 8.725, "c": 13.127, "beta": 132.65}, "sites": [["Ba", "4e", 0.2044, 0.1676, 0.15], ["Ba", "4e", 0.2488, 0.5125, 0.9716], ["Ba", "4e", 0.2549, 0.525, 0.3988], ["Pd", "4e", -0.0338, 0.2089, 0.8172], ["Pd", "4e", 0.467, 0.471, 0.2831], ["In", "4e", 0.3449, 0.7327, 0.7368]], "relaxed_in": "r²SCAN", "starting_structure": "a calculated one from the Alexandria database"}, "values": {"plasma_frequency_eV": 1.47, "rms_fermi_velocity_1e5_m_per_s": 1.95, "resistivity_times_mean_free_path_1e-16_ohm_m2": 48.3, "lowest_plasma_frequency_eV": 1.19, "highest_plasma_frequency_eV": 1.74, "resistivity_times_mean_free_path_along_best_axis_1e-16_ohm_m2": 35.9, "resistivity_times_mean_free_path_along_worst_axis_1e-16_ohm_m2": 65.8}, "ground_state": {"method": "r²SCAN", "program": "dft", "energy_above_hull_meV_per_atom": 42, "magnetic_order": "none"}, "notes_on_the_results": {"notes": ["The plasma frequency is 1.74 eV at 2° from a, 1.41 along b and 1.19 at 2° from the normal to the ab plane, with a root mean square of 1.47. On their own k-mesh, these sums have 0.77 states per eV and atom at the Fermi level.", "The resistivity times λ is 35.9 × 10⁻¹⁶ Ω m² at 2° from a, 52.5 along b and 65.8 at 2° from the normal to the ab plane, with a harmonic mean of 48.3.", "The remaining notes are on the crystal's structure and ground state.", "The crystal's relaxation moved far from the starting structure."]}, "run_times": {"this_property": ["r²SCAN single point with band energies, 17 runs (24 atoms, 54 k-points): from 57 s (bands at 32 k-points) to 9.0 min (bands at 667 k-points) on 16 vCPUs (Intel Xeon), summing to 81 min.", "BoltzTraP2, band interpolation and Boltzmann transport, 5 runs (24 atoms): from 2 s (8 bands, 32 irreducible k-points) to 7 s (10 bands, 1,376 irreducible k-points) on 4 vCPUs (AMD EPYC), summing to 16 s.", "BoltzTraP2, band interpolation and Boltzmann transport (24 atoms, 10 bands, 4,001 irreducible k-points): 40 s on 32 vCPUs (Intel Xeon).", "Together these used 22 vCPU-hours."]}}